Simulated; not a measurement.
{"material": "amorphous Ta₇₁Ti₂₃Ba₆ oxide", "nominal_atomic_percent": {"Ba": 1.82, "O": 69.65, "Ta": 21.55, "Ti": 6.98}, "how_its_cells_were_made": "The learned potential PET-MAD-S 1.6 cooled 6 melts of about 102 atoms (starting temperature 4300 to 4500 K) at 94 to 98 K/ps, with its pressure corrected to DFT's, to 45% of their starting temperature, and then to 300 K in a few ps. VASP, in r²SCAN+rVV10 without spin, then relaxed each glass's atoms and volume at 0 K. Springs kept the hot anions from pairing. So fast a quench leaves more disorder than a real glass has, and the composition may really crystallise or unmix.", "cells": 6, "density": {"method": "The volume that VASP's r²SCAN+rVV10 gave after the learned potential's quench.", "known_error": "It was 4% from the measured density (root mean square) in 45 oxide glasses and dense films.", "g_per_cm3": 6.73}, "thermal_conductivity": {"method": "Calculated by the harmonic theory of Allen and Feldman, in r²SCAN+rVV10 without spin, by our plane-wave PAW DFT code. That relaxed each cell's atoms again at its volume, to 0.003 eV/Å, and found its force constants by perturbation theory, at 500 eV and Γ. They were interpolated to 4×4×4 wavevectors, with the long-ranged forces of the Born charges. A mode's diffusivity sums its couplings to the others by the heat flux, and we gave that sum's delta function a Gaussian's standard deviation of 1.1 meV, which is four spacings of the lower half of the modes. The modes have Bose–Einstein statistics, and the structure is frozen at every temperature. Anharmonicity, the long free paths of sound waves, any electrons' heat and a film's interfaces are left out.", "known_error": "It usually reads low, and it failed its check on films. For about 55 bulk oxide glasses at room temperature, it gave a median 0.8 of the measured value, and 0.65 to 1.1 for eight in ten. About a quarter of those were measured as diffusivities, which we multiplied by our own heat capacities. For 19 oxide and nitride films the median was 0.8 too, but that range was 0.5 to 1.6, and it predicted the changes between one laboratory's films no better than assuming none. In–Zn and In–Ga–Zn oxides read 0.45 to 0.75, and no oxide of Hf or Zr could be checked. Other temperatures are nearly unchecked, and the cold values can be much lower still, as Si₃N₄'s was at 100 K.", "numerical_tests": "In tests on three to fourteen oxide cells each, other k-points, a higher cutoff or HSE06 moved the value at 300 K by under 2%. Twice the atoms moved Al₂O₃'s by 2%, and SiO₂'s by −1 ± 8%. VASP's force constants, with our own sum, agreed within 3% in two cells.", "at_300_k_w_per_m_k": 0.672, "its_standard_error_over_the_cells": 0.02, "by_cell_at_300_k_w_per_m_k": {"1": 0.639, "2": 0.637, "3": 0.638, "4": 0.696, "5": 0.728, "6": 0.696}, "thermal_diffusivity_at_300_k_mm2_per_s": 0.304, "by_temperature_w_per_m_k": {"100 K": 0.348, "150 K": 0.47, "200 K": 0.558, "250 K": 0.624, "300 K": 0.672, "400 K": 0.737, "500 K": 0.774, "600 K": 0.798}}, "minimum_thermal_conductivity": {"method": "Cahill and Pohl's formula, for comparison, with the speeds of sound from Voigt's averages of VASP's r²SCAN+rVV10 elastic constants. For those a learned potential proposed how the ions follow a strain.", "known_error": "For about 75 oxides and nitrides, the value at 300 K was a median 1.0 times the measured one, and 0.7 to 1.6 for eight in ten. Such cells' Young's moduli average about a fifth under the measured ones, so the speeds are probably a tenth low.", "longitudinal_and_transverse_speeds_km_per_s": [4.13, 2.29], "at_300_k_w_per_m_k": 0.78, "at_high_temperature_w_per_m_k": 0.84}, "thermodynamics": {"method": "Our harmonic sums over the same r²SCAN+rVV10 modes of our DFT code, at constant volume.", "known_error": "They weren't checked against measurements. They leave out anharmonicity, expansion, the glass transition and the configurational entropy.", "heat_capacity_j_per_g_k": {"100 K": 0.143, "150 K": 0.209, "200 K": 0.26, "250 K": 0.299, "300 K": 0.329, "400 K": 0.368, "500 K": 0.391, "600 K": 0.406}, "vibrational_entropy_at_300_k_j_per_k_and_mole_of_atoms": 20.4, "zero_point_energy_mev_per_atom": 71.3}, "vibrations": {"method": "Our sums over the same harmonic r²SCAN+rVV10 modes and Allen–Feldman diffusivities of our DFT code, with the cells pooled. A participation ratio is 1 where all atoms share a mode's energy equally.", "known_error": "They weren't checked against measurements. In four cells of various glasses, VASP's wavenumbers agreed within about 5 cm⁻¹ (root mean square). So small a cell describes the lowest band poorly, and overstates a localised mode's participation ratio.", "columns": ["per cent of the modes", "their mean diffusivity in mm²/s", "per cent of the conductivity at 300 K", "their mean participation ratio at Γ", "per cent of the infrared intensity at Γ, by the Born charges of every cell"], "by_wavenumber_per_cm": {"0 to 100": [11.5, 0.473, 24.0, 0.23, 0.8], "100 to 200": [17.2, 0.321, 23.6, 0.35, 4.5], "200 to 300": [16.0, 0.3, 19.0, 0.4, 12.2], "300 to 400": [13.6, 0.268, 13.0, 0.35, 13.0], "400 to 500": [12.1, 0.207, 7.7, 0.27, 12.7], "500 to 600": [8.3, 0.198, 4.2, 0.2, 18.2], "600 to 700": [8.8, 0.226, 4.2, 0.22, 24.3], "700 to 800": [3.8, 0.217, 1.4, 0.18, 8.4], "800 to 900": [4.2, 0.363, 2.0, 0.23, 3.4], "900 to 1000": [4.2, 0.197, 0.8, 0.14, 2.4], "1000 to 1100": [0.2, 0.035, 0.0, 0.06, 0.0]}}, "dielectric_response": {"method": "Perturbation theory in r²SCAN+rVV10 by our DFT code, on a shifted 2×2×2 mesh, with the ions' part from the harmonic modes at Γ. One soft mode can dominate that part in a cell, so these are medians over every cell.", "known_error": "These weren't themselves checked against measurements. In 356 oxide cells both constants were a median 2% above those of a method in VASP, whose static constant erred by about 25% against measured oxides. That one was 1.6 to 1.8 times too high for five of nine films with much La or Zr, and only 0.4 to 0.6 of the four highest measured constants, those of Nb₂O₅, SrTa₂O₆, LaLuO₃ and a bismuth borate.", "electronic_dielectric_constant": 4.38, "static_dielectric_constant": 19.7, "mean_born_charges_e": {"Ba": 2.98, "O": -2.5, "Ta": 6.25, "Ti": 4.94}}, "run_times": ["r²SCAN+rVV10 relaxation, perturbation theory with a field and Allen–Feldman sums in our DFT code, 6 runs (100 to 102 atoms): 600 to 755 s each on 16 vCPUs (AMD EPYC)."]}